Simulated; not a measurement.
{"formula": "Co2MnSe4", "space_group": "Fd-3m", "property": "electronic permittivity and Born charges", "method": {"name": "HSE06 perturbation theory, with the ions held, on the structure from r²SCAN, in its magnetic order", "program": "dft", "known_error": "In our tests of HSE06 on 15 magnetic insulators, beside four in which it gave no value or didn't finish, the electronic permittivity was typically 6% from the measured one, and no crystal's mean error was much over 10%, except in two compounds of Eu, whose values were 20 and 51% too high."}, "notes": ["The indices and the reflectance, at normal incidence, hold well below the gap and above the vibrations, and the polarisability is by Clausius and Mossotti's relation.", "Tensors have x along a and y in the plane of a and b, and a Born tensor is that of the atom at its site's listed position, with a row for each direction of the field.", "The structure's stability wasn't tested in HSE06.", "The remaining notes are on the crystal's structure and ground state.", "r²SCAN can choose the wrong magnetic order, or give one to a crystal that really has none."], "caution": "Some of these results are doubtful; see the notes after them.", "structure": {"origin_choice": 2, "cell": {"a": 10.179}, "sites": [["Co", "16c", 0, 0, 0], ["Mn", "8b", 0.375, 0.375, 0.375], ["Se", "32e", 0.2349, 0.2349, 0.2349]], "relaxed_in": "r²SCAN", "starting_structure": "a calculated one from the Alexandria database"}, "values": {"electronic_permittivity": 11.7, "refractive_index": 3.43, "principal_refractive_indices": [3.425, 3.425, 3.425], "birefringence": 0.0, "reflectance_below_the_gap": 0.3, "electronic_polarisability_Å3_per_formula_unit": 24.6, "electronic_permittivity_tensor": [[11.7, 0, 0], [0, 11.7, 0], [0, 0, 11.7]], "born_charges_e": [{"site": "Co", "mean": 0.69, "tensor": [[0.69, 0.61, 0.61], [0.61, 0.69, 0.61], [0.61, 0.61, 0.69]]}, {"site": "Mn", "mean": 1.7}, {"site": "Se", "mean": -0.77, "tensor": [[-0.77, 0.01, 0.01], [0.01, -0.77, 0.01], [0.01, 0.01, -0.77]]}]}, "ground_state": {"method": "r²SCAN", "program": "dft", "energy_above_hull_meV_per_atom": 28, "magnetic_order": "antiferromagnetic"}, "notes_on_the_results": {"notes": ["Where the gap without exact exchange is narrow or closed, as it is here, HSE06's electronic permittivity can be far off.", "The remaining notes are on the crystal's structure and ground state.", "Without a U, the gap in r²SCAN of a compound with moments on an open d shell can be several times too narrow."]}, "run_times": {"this_property": ["HSE06 single point (14 atoms, 3×3×3 k-mesh, spin-polarised): 30 s on 16 vCPUs (AMD EPYC).", "HSE06 DFPT permittivity and Born charges with their ground state (14 atoms, 3×3×3 k-mesh, 6×6×6 k-mesh for the field's response in a reduced basis, 2×2×2 k-mesh for the exact exchange in that response, spin-polarised): 23 min on 32 vCPUs (AMD EPYC).", "Together these used 13 vCPU-hours."]}}